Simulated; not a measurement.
{"formula": "ZrTiGa2", "space_group": "P4/mmm", "property": "magnetic moments under pressure", "method": {"name": "r²SCAN, from cells of slightly less and more volume with the shape and atoms relaxed, at 0 K", "program": "dft", "known_error": "In our tests of r²SCAN on three strongly magnetic metals, the net moment's fall with pressure was within 12% of the measured one in two of them, but three times too small in YFe₂, and in 29 crystals whose d ln m/d ln V was 1 or more, another meta-GGA found no magnetic order in half, and typically differed by a factor of two in the rest."}, "notes": ["The remaining notes are on the crystal's structure and ground state.", "r²SCAN can give a metal moments that are too large, or that the real one lacks, and can choose the wrong order."], "caution": "The crystal's structure or ground state is in some doubt; see the notes after the results.", "structure": {"cell": {"a": 4.116, "c": 4.064}, "sites": [["Zr", "1a", 0, 0, 0], ["Ti", "1c", 0.5, 0.5, 0], ["Ga", "2e", 0, 0.5, 0.5]], "relaxed_in": "r²SCAN", "starting_structure": "a calculated one from the Alexandria database"}, "values": {"log_moment_slope_with_log_volume": 2.87, "hydrostatic_bulk_modulus_GPa": 112}, "ground_state": {"method": "r²SCAN", "program": "dft", "energy_above_hull_meV_per_atom": 88, "magnetic_order": "antiferromagnetic"}, "notes_on_the_results": {"notes": ["With 2% less and more volume (steps of 0.02 in ln V), and the shape and atoms relaxed, in the same magnetic order, the pressure changes by +2.33 and −2.15 GPa, which is a bulk modulus of 112 GPa. Each 1% of volume changes a by 0.35% and c by 0.30%.", "The integral of the spin density's size, which is 0.28 μB per atom, changes by −5.92% when squeezed and by +5.58% when stretched, so d ln m/d ln V is 2.87.", "The remaining notes are on the crystal's structure and ground state.", "In its magnetic order, a distortion strains the crystal by up to 0.4%, which is averaged out in the structure that is given."]}, "run_times": {"this_property": ["r²SCAN relaxation in a fixed cell, 6 runs (8 atoms, 700 k-points, spin-polarised, 1 step): 24 to 40 s each on 16 vCPUs (Intel Xeon), summing to 2.8 min."]}}